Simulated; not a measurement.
{"formula": "Pb6O4(BO3)(NO3)", "space_group": "Pmmn", "property": "refractive index and optical absorption", "method": {"name": "r²SCAN+rVV10 by independent particles, moved to HSE06's gap, without excitons, local fields, phonons or spin–orbit coupling", "program": "dft", "known_error": "In our tests on 54 crystals with direct gaps over 1.2 eV, it missed the refractive index measured below the gap by 3% on average, while Abbe numbers were about a quarter too high, and absorption near the edge was often only half the measured."}, "notes": ["Local fields would lower the index and the absorption most for light polarised perpendicular to its layers. In our tests on four layered semiconductors, that index less the one within the layers was 0.2 to 0.6 too high, so a large birefringence may be half the real one, and a small one many times too small or of the wrong sign. If p, d or f levels of Pb form a band edge, spin–orbit coupling mixes them, which can brighten a weak or forbidden transition, though not one that parity forbids, and can shrink the spread between polarisations.", "The onsets share the error of HSE06's gap. In our tests on 150 semiconductors to which it gave 1 to 4 eV, HSE06 missed the measured gap by 0.3 eV on average, and was up to about 1 eV too narrow in ionic ones.", "The remaining notes are on the crystal's structure and ground state.", "The gap in r²SCAN+rVV10 is typically 20 to 30% too narrow, by our tests."], "values": {"refractive_index_at_long_wavelengths": 2.13, "electronic_permittivity": 4.52, "refractive_index_at_589_nm": 2.2, "refractive_index_at_589_nm_by_polarisation": {"along a": 2.11, "along b": 2.27, "along c": 2.23}, "birefringence_at_long_wavelengths": 0.135, "birefringence_at_589_nm": 0.158, "abbe_number": 20, "onset_of_direct_absorption_at_1_per_μm_eV": 4.0, "onset_above_band_gap_eV": 0.82, "onset_of_direct_absorption_at_10_per_μm_eV": 4.49, "direct_absorption_at_589_nm_per_μm": 0, "efficiency_of_an_ideal_solar_cell_0.5_μm_thick_by_direct_absorption_percent": 0.4}, "structure": {"origin_choice": 2, "cell": {"a": 5.714, "b": 9.388, "c": 11.271}, "sites": [["Pb", "2a", 0.25, 0.25, 0.1324], ["Pb", "2b", 0.25, 0.75, 0.6445], ["Pb", "4e", 0.25, 0.0096, 0.38], ["Pb", "4e", 0.25, 0.0573, 0.8223], ["B", "2a", 0.25, 0.25, 0.5731], ["N", "2b", 0.25, 0.75, 0.0923], ["O", "2a", 0.25, 0.25, 0.4486], ["O", "2b", 0.25, 0.75, 0.205], ["O", "4e", 0.25, 0.1199, 0.6281], ["O", "4e", 0.25, 0.634, 0.0378], ["O", "8g", 0.0024, 0.1023, 0.2449]], "relaxed_in": "r²SCAN+rVV10", "starting_structure": "a measured one from the Crystallography Open Database"}, "ground_state": {"method": "r²SCAN+rVV10", "program": "dft", "energy_above_hull_meV_per_atom": 0, "magnetic_order": "none"}, "notes_on_the_results": {"notes": ["Every transition is moved up by 0.79 eV, which makes the least direct gap 3.26 eV, as in HSE06. The band gap in HSE06 is 3.18 eV, and without phonons nothing is absorbed between the two.", "The transition across r²SCAN+rVV10's least direct gap, at Γ, is forbidden or nearly so: its Kane energy 2|p|²/m is under 0.01 eV. The first transition at that point whose mean Kane energy is 1 eV or more lies 0.75 eV higher.", "Direct absorption that is under 1 per μm, but can still matter in a thick piece, begins at the least direct gap of 3.26 eV.", "Some polarisation reaches 1 per μm at 3.84 eV, and at 4.13 eV all of them do, a spread of 0.29 eV. By axis, it is first reached at 4.13 eV along a, 4.05 eV along b and 3.84 eV along c. In between, the strongest absorption falls back to 0.48 per μm, at 3.95 eV.", "Up to 10 eV, the mean ε₂, smoothed by 0.1 eV, has a peak of 7.2 at 6.6 eV.", "Sunlight (AM1.5G) offers 1.1 mA/cm² above the band gap of 3.18 eV, of which a film 500 nm thick on a mirror, with no reflection at its front, absorbs 0.2 by direct transitions. With only the radiative loss of a perfect absorber with that gap, a film's efficiency would be 0.4%."]}, "run_times": {"this_property": ["HSE06 single point with band energies (36 atoms, 16 k-points, bands at 5 k-points): 39 s on 32 vCPUs (AMD EPYC).", "r²SCAN+rVV10 single point with independent-particle optics (36 atoms, 45 k-points, 274 bands, k·p interpolation between the k-points): 64 s on 16 vCPUs (AMD EPYC).", "r²SCAN+rVV10 single point with independent-particle optics (36 atoms, 45 k-points, 1 k-point for the optics, 54 empty bands): 30 s on 16 vCPUs (AMD EPYC).", "Together these used 46 vCPU-minutes."]}}